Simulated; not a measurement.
{"formula": "Ca2CdOsO6", "space_group": "R3", "property": "Mössbauer parameters", "of": {"nucleus": "189Os"}, "method": {"name": "r²SCAN", "program": "dft", "known_error": "These runs use the DFT code's usual PAW data, as the ground state did."}, "notes": ["The parameters are for atoms at rest. Velocities are for the γ ray of 36.2 keV. The coupling is eQVzz, for the ground level's tabulated quadrupole moment Q of +860 mb (Stone, IAEA, INDC(NDS)-0833, 2021).", "The hyperfine field rests on the calculated magnetic order, leaves out its orbital and dipolar parts, which can be as large, and isn't given as a value. It has hardly been tested at this nucleus, and may be several times off.", "The isomer shift is against a source of ¹⁸⁹Ir, from the density at the nucleus by a straight line that is fitted to the measured shifts of 5 sites. So few sites, none of them in an alloy, make the known error itself unsure, and three of them are complex ions, which we calculated in salts of our own choice. We haven't compared this nucleus's calculated couplings with measured ones.", "Spin–orbit coupling is left out, which can move the gradients at and beside Os. In our tests it moved some heavy elements' by next to nothing, and Bi's in Bi₂Se₃ by over half.", "The gradients are those of the magnetic state, whose order, uneven filling of the orbitals or slight distortion can give a site a gradient or an asymmetry that the structure's symmetry forbids.", "The gradient at Os depends on how its open d shell is filled, which spin–orbit coupling, left out here, can change. In our tests on four salts of Fe with nearly degenerate d orbitals, the splittings were mostly 1.6 to 3 times too large.", "The remaining notes are on the crystal's structure and ground state.", "Without a U, r²SCAN can turn an insulating oxide or halide with moments into a metal.", "The magnetic orders were compared without spin–orbit coupling, which is strong on Os, and can change which is lowest.", "r²SCAN can give a metal moments that are too large, or that the real one lacks, and can choose the wrong order."], "caution": "The crystal's structure or ground state is in some doubt; see the notes after the results.", "structure": {"cell": {"a": 5.633, "c": 14.202}, "sites": [["Ca", "3a", 0, 0, 0], ["Ca", "3a", 0, 0, 0.4957], ["Cd", "3a", 0, 0, 0.2255], ["Os", "3a", 0, 0, 0.7136], ["O", "9b", 0.0212, 0.4082, 0.45], ["O", "9b", 0.0806, 0.6979, 0.2944]], "relaxed_in": "r²SCAN", "starting_structure": "a calculated one from the Alexandria database"}, "values": {"sites": {"Os": {"isomer_shift_mm_per_s": -0.89, "quadrupole_coupling_mm_per_s": 12.71, "Vzz_1e21_V_per_m2": 17.9, "asymmetry": 0, "Vzz_axis": "along c", "contact_hyperfine_field_T": null}}}, "ground_state": {"method": "r²SCAN", "program": "dft", "energy_above_hull_meV_per_atom": 22, "magnetic_order": "ferromagnetic"}, "notes_on_the_results": {"notes": ["At Os the calculation gives a contact hyperfine field of −76.2 T, counted as positive along the crystal's net spin moment.", "By Löwdin's projections in the DFT code, Os's d orbitals hold 5.58 electrons, and dxy + dx²−y² − (dxz + dyz)/2 − dz² is +0.15, with z along the axis of Vzz. These counts move charge from anions to cations, so they compare only between sites with like neighbours, and to about 0.03 electron. A positive imbalance makes Vzz more positive, but uneven p orbitals, which aren't counted, often outweigh it.", "The remaining notes are on the crystal's structure and ground state.", "The Os ions lie on a symmetry axis and, by a rough count from the net moment, may have their d level partly filled. Uniform strains that split it led to no clearly lower state, but no run started from a Jahn–Teller distortion that alternates from ion to ion. So r²SCAN could have missed a gap that needs such a distortion, or an order of the orbitals or charges."]}, "run_times": {"this_property": ["r²SCAN single point with electric field gradients (10 atoms, 15×15×15 k-mesh, spin-polarised): 85 s on 16 vCPUs (Intel Xeon).", "r²SCAN single point with electric field gradients on a coarser k-mesh as a check (10 atoms, 12×12×12 k-mesh, spin-polarised): 89 s on 16 vCPUs (Intel Xeon).", "r²SCAN single point (10 atoms, 1,024 k-points, spin-polarised): 22 s on 16 vCPUs (AMD EPYC).", "Together these used 52 vCPU-minutes."]}}